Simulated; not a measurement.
{"formula": "BaSr3Ag", "space_group": "P2_1/m", "property": "electric field gradients and quadrupole couplings", "method": {"name": "r²SCAN", "program": "dft", "known_error": "In our tests on 74 crystals, 83 quadrupole couplings of various elements lay typically 10% from the measured ones, and within 25% four times in five, though small ones can be far off."}, "notes": ["The gradients are for atoms at rest. Vzz is the tensor's principal value of largest size. A coupling is the size of eQVzz/h, for the isotope's tabulated quadrupole moment Q (Stone, IAEA, INDC(NDS)-0833, 2021). A site's number counts its element's sites in the structure's order."], "caution": "Some of these results are doubtful; see the notes after them.", "values": {"sites": {"Ba": {"Vzz_1e21_V_per_m2": -2.83, "asymmetry": 0.19, "Vzz_axis": "at 15° to its shortest bond (to Ag)", "isotope": "137Ba", "quadrupole_coupling_size_MHz": 16.2, "highest_NQR_line_MHz": 8.13}, "Sr1": {"Vzz_1e21_V_per_m2": -3.97, "asymmetry": 0.72, "isotope": "87Sr", "quadrupole_coupling_size_MHz": 29.3, "highest_NQR_line_MHz": 4.67}, "Sr2": {"Vzz_1e21_V_per_m2": 3.2, "asymmetry": 0.41, "isotope": "87Sr", "quadrupole_coupling_size_MHz": 23.6, "highest_NQR_line_MHz": 3.88}, "Ag": {"Vzz_1e21_V_per_m2": -5.19, "asymmetry": 0.8}}}, "structure": {"cell": {"a": 6.704, "b": 8.745, "c": 8.541, "beta": 99.38}, "sites": [["Ba", "2e", 0.0227, 0.25, 0.0878], ["Sr", "2e", 0.9219, 0.25, 0.5694], ["Sr", "4f", 0.4631, 0.0148, 0.7498], ["Ag", "2e", 0.3699, 0.25, 0.4541]], "relaxed_in": "r²SCAN", "starting_structure": "a calculated one from the Alexandria database"}, "ground_state": {"method": "r²SCAN", "program": "dft", "energy_above_hull_meV_per_atom": 48, "magnetic_order": "none"}, "notes_on_the_results": {"notes": ["At Sr1, Sr2 and Ag, a coarser mesh of k-points may change the gradient by up to a quarter, or by 0.04 × 10²¹ V/m² where it is small.", "The remaining notes are on the crystal's structure and ground state.", "Started from a learned potential's guess instead, DFT relaxes the crystal into another form, with space group P2_1/m and 49.18 Å³ per atom, which is 6 meV per atom lower.", "Another structure of this formula, one from Alexandria in space group Cm, lies 36 meV per atom below the crystal."]}, "run_times": {"this_property": ["r²SCAN single point with electric field gradients, 2 runs (10 atoms): 22 s (384 k-points) and 56 s (800 k-points) on 16 vCPUs (Intel Xeon)."]}}